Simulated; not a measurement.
{"formula": "Ag12SnTe7", "space_group": "R-3", "property": "electric field gradients and quadrupole couplings", "method": {"name": "r²SCAN+rVV10", "program": "dft", "known_error": "In our tests on 74 crystals, 83 quadrupole couplings of various elements lay typically 10% from the measured ones, and within 25% four times in five, though small ones can be far off."}, "notes": ["The gradients are for atoms at rest. Vzz is the tensor's principal value of largest size. A site's number counts its element's sites in the structure's order.", "Spin–orbit coupling is left out, which can move the gradients at and beside Sn and Te. In our tests it moved some heavy elements' by next to nothing, and Bi's in Bi₂Se₃ by over half.", "The remaining notes are on the crystal's structure and ground state.", "r²SCAN+rVV10 puts Cu's and Ag's filled d levels too high, so such a compound's gap is typically 0.6 to 1.1 eV too narrow, and can close."], "structure": {"cell": {"a": 12.752, "c": 10.32}, "sites": [["Ag", "18f", 0.0316, 0.2642, 0.262], ["Ag", "18f", 0.0916, 0.244, 0.5607], ["Sn", "3a", 0, 0, 0], ["Te", "3b", 0, 0, 0.5], ["Te", "18f", -0.0028, 0.7992, 0.1766]], "relaxed_in": "r²SCAN+rVV10", "starting_structure": "a calculated one from the Alexandria database"}, "values": {"sites": {"Ag1": {"Vzz_1e21_V_per_m2": -7.82, "asymmetry": 0.25, "Vzz_axis": "at right angles to c"}, "Ag2": {"Vzz_1e21_V_per_m2": 7.91, "asymmetry": 0.49, "Vzz_axis": "at 84° to its shortest bond (to Te)"}, "Sn": {"Vzz_1e21_V_per_m2": -0.37, "asymmetry": 0.0}, "Te1": {"Vzz_1e21_V_per_m2": -54.8, "asymmetry": 0.0}, "Te2": {"Vzz_1e21_V_per_m2": 16.1, "asymmetry": 0.36}}}, "ground_state": {"method": "r²SCAN+rVV10", "program": "dft", "energy_above_hull_meV_per_atom": 80, "magnetic_order": "none"}, "notes_on_the_results": {"notes": ["By Löwdin's projections, Ag1's d orbitals hold 9.90 electrons, and dxy + dx²−y² − (dxz + dyz)/2 − dz² is +0.02, with z along the axis of Vzz; Ag2's d orbitals hold 9.87 electrons, and dxy + dx²−y² − (dxz + dyz)/2 − dz² is 0.00, with z along the axis of Vzz. These counts move charge from anions to cations, so they compare only between sites with like neighbours, and to about 0.03 electron. A positive imbalance makes Vzz more positive, but uneven p orbitals, which aren't counted, often outweigh it."]}, "run_times": {"this_property": ["r²SCAN+rVV10 single point with electric field gradients (20 atoms, 100 k-points): 25 s on 16 vCPUs (Intel Xeon).", "r²SCAN+rVV10 single point (20 atoms, 100 k-points): 31 s on 16 vCPUs (Intel Xeon).", "Together these used 15 vCPU-minutes."]}}